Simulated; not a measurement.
{"formula": "Y5CTe5", "space_group": "C2/m", "property": "plasma frequency and Fermi velocity", "method": {"name": "r²SCAN+rVV10", "program": "The DFT code and BoltzTraP2 26.3.1", "known_error": "In our tests on 28 metals, its plasma frequencies missed the measured ones by 13% in the median and were mostly too high, most of all in the magnets Fe and FeSn, at 1.7 and 2.6 times the measured."}, "notes": ["BoltzTraP2 interpolated the bands from 1513 irreducible k-points. The sums over the Fermi surface are at 300 K, without spin–orbit coupling. The plasma frequency is Drude's, unscreened. All electrons are taken to have one mean free path λ, which isn't calculated. Correlations that make electrons heavier are left out."], "structure": {"cell": {"a": 13.335, "b": 5.993, "c": 8.364, "beta": 109.26}, "sites": [["Y", "2a", 0, 0, 0], ["Y", "4i", 0.3562, 0, 0.1405], ["Y", "4i", 0.3591, 0, 0.7135], ["C", "2b", 0, 0.5, 0], ["Te", "2d", 0, 0.5, 0.5], ["Te", "4i", 0.1597, 0, 0.8151], ["Te", "4i", 0.1792, 0, 0.3349]], "relaxed_in": "r²SCAN+rVV10", "starting_structure": "a calculated one from the Alexandria database"}, "values": {"plasma_frequency_eV": 2.38, "rms_fermi_velocity_1e5_m_per_s": 4.87, "resistivity_times_mean_free_path_1e-16_ohm_m2": 43.3, "lowest_plasma_frequency_eV": 2.04, "highest_plasma_frequency_eV": 2.84, "resistivity_times_mean_free_path_along_best_axis_1e-16_ohm_m2": 33.6, "resistivity_times_mean_free_path_along_worst_axis_1e-16_ohm_m2": 54.6}, "ground_state": {"method": "r²SCAN+rVV10", "program": "dft", "energy_above_hull_meV_per_atom": 79, "magnetic_order": "none"}, "notes_on_the_results": {"notes": ["The plasma frequency is 2.84 eV along b, 2.19 at 3° from the normal to the bc plane and 2.04 at 3° from c, with a root mean square of 2.38. On their own k-mesh, these sums have 0.26 states per eV and atom at the Fermi level.", "The resistivity times λ is 33.6 × 10⁻¹⁶ Ω m² along b, 47.3 at 3° from the normal to the bc plane and 54.6 at 3° from c, with a harmonic mean of 43.3.", "The remaining notes are on the crystal's structure and ground state.", "The ground state's Fermi level lies about 0.7 eV above a gap of about 0.4 eV, with 1 electron between them for every 11 atoms."]}, "run_times": {"this_property": ["r²SCAN+rVV10 single point with band energies, 7 runs (11 atoms, 180 k-points): from 19 s (bands at 186 k-points) to 97 s (bands at 1,513 k-points) on 16 vCPUs, summing to 5.1 min.", "BoltzTraP2, band interpolation and Boltzmann transport, 4 runs (11 atoms, 4 bands): from 2 s (72 irreducible k-points) to 10 s (1,513 irreducible k-points) on 4 vCPUs (AMD EPYC), summing to 17 s.", "Together these used 82 vCPU-minutes."]}}